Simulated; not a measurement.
{"formula": "SrLaMnO4", "space_group": "Cmcm", "property": "lattice thermal conductivity", "of": {"temperature_K": 300}, "method": {"name": "harmonic phonons by finite displacements in r²SCAN+U", "program": "Our DFT code for the forces and phonopy 4.13 for the interpolation, with our own scripts for the force constants and sums", "known_error": "In our tests of r²SCAN, 11 of 136 crystals with a measured structure had an imaginary mode, and in 7 crystals whose lowest mode was at 20i to 73i cm⁻¹, VASP's lay within 9 cm⁻¹ of it."}, "notes": ["The electrons are smeared by 0.15 eV, which weakens any anomaly that comes from the Fermi surface.", "r²SCAN can invent an imaginary mode in a magnetic metal: in our test it gave a stable ferromagnet (hcp Co) a large one, in two programs.", "The k-points can move a metal's low modes far: in our tests a denser mesh raised one by half in one metal, and made a large imaginary one real in another.", "The remaining notes are on the crystal's structure and ground state.", "r²SCAN+U can choose the wrong magnetic order, or give one to a crystal that really has none."], "caution": "Some of these results are doubtful; see the notes after them.", "structure": {"cell": {"a": 5.419, "b": 12.848, "c": 5.433}, "sites": [["Sr", "4c", 0, 0.1055, 0.25], ["La", "4c", 0, 0.3909, 0.25], ["Mn", "4c", 0, 0.7534, 0.25], ["O", "4c", 0, 0.5732, 0.25], ["O", "4c", 0, 0.9154, 0.25], ["O", "8d", 0.25, 0.25, 0]], "relaxed_in": "r²SCAN+U (U = 1.7 eV on Mn)", "starting_structure": "a calculated one from the Alexandria database"}, "values": {"conductivity_W_per_m_K": null}, "ground_state": {"method": "r²SCAN+U", "program": "our DFT code", "energy_above_hull_meV_per_atom": 9, "magnetic_order": "ferromagnetic", "kind_of_order_is_decided_in_this_method": false}, "notes_on_the_results": {"notes": ["No conductivity was calculated, since the Boltzmann equation needs every phonon to be real.", "The imaginary modes weren't calculated again with more k-points, although too few can make one where the bands are steep.", "There are imaginary modes at 3 of the 6 wavevectors that were calculated. The lowest calculated mode is 394i cm⁻¹ at Γ. It has 100% of its kinetic energy on O. O moves furthest. So the crystal, as calculated, would distort at 0 K.", "The remaining notes are on the crystal's structure and ground state.", "The crystal lies 9 meV per atom above another structure of this formula, one from our own calculations in space group Cmmm.", "The magnetic order is undecided, since the lowest states are too close to rank with confidence.", "The crystal comes out as a metal with its U, which suits insulators: a U favours moments, and an order of charges or orbitals that would open a gap can be missed."]}, "run_times": {"this_property": ["Our DFT code, r²SCAN+U single point, 64 runs (spin-polarised): from 32 s (14 atoms, 256 k-points) to 4.7 min (28 atoms, 128 k-points) on 16 vCPUs, summing to 2.3 h.", "phonopy, phonon spectrum and thermal properties from given force constants (14 atoms): 2 s on 4 vCPUs (AMD EPYC).", "phonopy, phonon density of states from given force constants (14 atoms): 2 s on 4 vCPUs (AMD EPYC).", "Together these used 37 vCPU-hours."]}}